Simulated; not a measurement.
{"formula": "Sc2Si2O7", "space_group": "Fd-3m", "property": "electronic permittivity and Born charges", "method": {"name": "HSE06 perturbation theory, with the ions held, on the structure from r²SCAN", "program": "dft", "known_error": "In our tests of HSE06 on 19 crystals without moments, the electronic permittivity was typically 2% from the measured one, and at worst 35% too low."}, "notes": ["The indices and the reflectance, at normal incidence, hold well below the gap and above the vibrations, and the polarisability is by Clausius and Mossotti's relation.", "Tensors have x along a and y in the plane of a and b, and a Born tensor is that of the atom at its site's listed position, with a row for each direction of the field. An element's sites are numbered in the structure's order.", "The remaining notes are on the crystal's structure and ground state.", "The measured crystal that matches it was made under high pressure, and may be only metastable at normal pressure.", "A real form can lie above another if it is made at high pressure or temperature. DFT can also misrank two forms, as r²SCAN puts rutile above anatase, and hcp Co above bcc.", "The gap in r²SCAN is typically 20 to 30% too narrow, by our tests."], "caution": "Some of these results are doubtful; see the notes after them.", "values": {"electronic_permittivity": 3.85, "refractive_index": 1.96, "principal_refractive_indices": [1.962, 1.962, 1.962], "birefringence": 0.0, "reflectance_below_the_gap": 0.105, "electronic_polarisability_Å3_per_formula_unit": 11.6, "electronic_permittivity_tensor": [[3.85, 0, 0], [0, 3.85, 0], [0, 0, 3.85]], "born_charges_e": [{"site": "Sc", "mean": 3.86, "tensor": [[3.86, 0.14, 0.14], [0.14, 3.86, 0.14], [0.14, 0.14, 3.86]]}, {"site": "Si", "mean": 3.92, "tensor": [[3.92, -0.29, -0.29], [-0.29, 3.92, -0.29], [-0.29, -0.29, 3.92]]}, {"site": "O1", "mean": -2.61}, {"site": "O2", "mean": -2.16, "tensor": [[-2.09, 0, 0], [0, -2.19, -0.21], [0, -0.21, -2.19]]}]}, "measured": ["Measured on Sc2Si2O7 (thortveitite, C2/m): refractive index 1.793 (single crystal, at 589 nm, middle principal value).", "Measured on Sc2Si2O7 (thortveitite, C2/m): refractive index 1.756 (single crystal, at 589 nm, least principal value)."], "structure": {"origin_choice": 2, "cell": {"a": 9.286}, "sites": [["Sc", "16c", 0, 0, 0], ["Si", "16d", 0.5, 0.5, 0.5], ["O", "8a", 0.125, 0.125, 0.125], ["O", "48f", 0.4261, 0.125, 0.125]], "relaxed_in": "r²SCAN", "starting_structure": "a measured one from the Crystallography Open Database"}, "ground_state": {"method": "r²SCAN", "program": "dft", "energy_above_hull_meV_per_atom": 68, "magnetic_order": "none"}, "notes_on_the_results": {"notes": ["The structure's stability wasn't tested in HSE06. In r²SCAN a vibration at Γ is imaginary, at 27i cm⁻¹.", "The remaining notes are on the crystal's structure and ground state.", "The crystal lies 68 meV per atom above another structure of this formula, a measured one (COD 1528085) in space group C2/m."]}, "run_times": {"this_property": ["HSE06 single point (22 atoms, 16 k-points): 8 s on 16 vCPUs (AMD EPYC).", "HSE06 DFPT permittivity and Born charges with their ground state (22 atoms, 16 k-points): 27 s on 16 vCPUs (AMD EPYC).", "Together these used 9.3 vCPU-minutes."]}}